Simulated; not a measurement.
{"material": "amorphous Ge₁₀Se₉₀", "nominal_atomic_percent": {"Ge": 10.0, "Se": 90.0}, "how_its_cells_were_made": "A learned potential (a NEP) cooled 6 melts of about 100 atoms (starting temperature 1200 K) at 0.7 K/ps, under 0.3 GPa, and another, PET-MAD, annealed them. VASP, in r²SCAN+rVV10 without spin, then relaxed each glass's atoms and volume at 0 K. The melts were cooled under a load, which was chosen to bring six trial glasses near their measured densities. So fast a quench leaves more disorder than a real glass has, and the composition may really crystallise or unmix.", "cells": 6, "density": {"method": "The volume that VASP's r²SCAN+rVV10 gave after the learned potential's quench.", "known_error": "It was about 4% under the measured density in 32 chalcogenide glasses and films.", "g_per_cm3": 4.22}, "thermal_conductivity": {"method": "Calculated by the harmonic theory of Allen and Feldman, in r²SCAN+rVV10 without spin, by our plane-wave PAW DFT code. That relaxed each cell's atoms again at its volume, to 0.003 eV/Å, and found its force constants by perturbation theory, at 300 eV and Γ. They were interpolated to 4×4×4 wavevectors, with the long-ranged forces of the Born charges. Those forces are left out in cell 2, where the filled and empty levels at that k-point, which may be a defect's, lie within 0.5 eV, and the levels there are smeared by 0.05 eV. A mode's diffusivity sums its couplings to the others by the heat flux, and we gave that sum's delta function a Gaussian's standard deviation of 0.34 to 0.36 meV, which is four spacings of the lower half of the modes. The modes have Bose–Einstein statistics, and the structure is frozen at every temperature. Anharmonicity, the long free paths of sound waves, any electrons' heat and a film's interfaces are left out.", "known_error": "It usually reads low, and it failed its check on changes. For about 35 chalcogenide glasses and films at room temperature, it gave a median of about 0.75 of the measured value, and 0.6 to 1.15 for eight in ten. Most bulk selenides read about 0.7, as did Ge₂Sb₂Te₅, the best-measured film, while one laboratory's films and two Te-rich glasses mostly read high. It followed the changes among bulk Ge–Ga–Se glasses, but among like tellurides it did worse than assuming none. Other temperatures are unchecked, and many such glasses soften or crystallise below 600 K.", "numerical_tests": "In tests on about ten chalcogenide cells, another k-point moved the value at 300 K by up to 4%, and the recommended 500 eV by about 1% at most. Leaving out the Born charges' forces lowered it by 2 to 6%. VASP's force constants, with our own sum, gave 7% more in one cell. Twice the atoms moved GeSe₂'s by −1 ± 3%.", "cautions": ["Some of these results are doubtful; see the notes after them."], "at_300_k_w_per_m_k": 0.13, "its_standard_error_over_the_cells": 0.002, "by_cell_at_300_k_w_per_m_k": {"1": 0.127, "2": 0.136, "3": 0.122, "4": 0.133, "5": 0.128, "6": 0.131}, "thermal_diffusivity_at_300_k_mm2_per_s": 0.102, "by_temperature_w_per_m_k": {"100 K": 0.12, "150 K": 0.125, "200 K": 0.128, "250 K": 0.129, "300 K": 0.13, "400 K": 0.13, "500 K": 0.131, "600 K": 0.131}, "notes_on_the_results": {"cautions": ["In cell 4, some interpolated modes away from Γ are imaginary, and are left out."]}}, "minimum_thermal_conductivity": {"method": "Cahill and Pohl's formula, for comparison, with the speeds of sound from Voigt's averages of VASP's r²SCAN+rVV10 elastic constants. For those a learned potential proposed how the ions follow a strain.", "known_error": "It reads high. For about 35 chalcogenides, the value at 300 K was a median 1.3 times the measured one, and 1.1 to 2.1 for eight in ten. Such cells' Young's moduli average about 14% under the measured ones, so the speeds are probably a little low.", "longitudinal_and_transverse_speeds_km_per_s": [1.98, 1.05], "at_300_k_w_per_m_k": 0.23, "at_high_temperature_w_per_m_k": 0.23}, "thermodynamics": {"method": "Our harmonic sums over the same r²SCAN+rVV10 modes of our DFT code, at constant volume.", "known_error": "They weren't checked against measurements. They leave out anharmonicity, expansion, the glass transition and the configurational entropy.", "heat_capacity_j_per_g_k": {"100 K": 0.226, "150 K": 0.266, "200 K": 0.286, "250 K": 0.296, "300 K": 0.303, "400 K": 0.309, "500 K": 0.312, "600 K": 0.314}, "vibrational_entropy_at_300_k_j_per_k_and_mole_of_atoms": 43.5, "zero_point_energy_mev_per_atom": 25.5}, "vibrations": {"method": "Our sums over the same harmonic r²SCAN+rVV10 modes and Allen–Feldman diffusivities of our DFT code, with the cells pooled. A participation ratio is 1 where all atoms share a mode's energy equally.", "known_error": "They weren't checked against measurements. In four cells of various glasses, VASP's wavenumbers agreed within about 5 cm⁻¹ (root mean square). So small a cell describes the lowest band poorly, and overstates a localised mode's participation ratio.", "columns": ["per cent of the modes", "their mean diffusivity in mm²/s", "per cent of the conductivity at 300 K", "their mean participation ratio at Γ", "per cent of the infrared intensity at Γ, by the Born charges of cells 1, 3, 4, 5 and 6"], "by_wavenumber_per_cm": {"0 to 20": [4.1, 0.359, 15.3, 0.43, 0.2], "20 to 40": [11.0, 0.242, 27.5, 0.48, 0.9], "40 to 60": [11.9, 0.171, 21.1, 0.47, 1.8], "60 to 80": [10.2, 0.128, 13.5, 0.44, 2.5], "80 to 100": [9.5, 0.091, 8.8, 0.39, 3.4], "100 to 120": [9.1, 0.072, 6.6, 0.35, 3.7], "120 to 140": [6.7, 0.04, 2.7, 0.25, 3.0], "140 to 160": [0.9, 0.009, 0.1, 0.11, 0.4], "160 to 180": [0.2, 0.001, 0.0, 0.04, 0.0], "180 to 200": [2.9, 0.003, 0.1, 0.06, 2.0], "200 to 220": [3.2, 0.009, 0.3, 0.07, 5.7], "220 to 240": [5.7, 0.014, 0.7, 0.11, 10.3], "240 to 260": [8.6, 0.018, 1.4, 0.15, 23.2], "260 to 280": [10.4, 0.017, 1.6, 0.15, 25.0], "280 to 300": [4.1, 0.008, 0.3, 0.07, 12.2], "300 to 320": [1.5, 0.005, 0.1, 0.05, 5.8]}}, "dielectric_response": {"method": "Perturbation theory in r²SCAN+rVV10 by our DFT code, on one shifted k-point, with the ions' part from the harmonic modes at Γ. One soft mode can dominate that part in a cell, so these are medians over cells 1, 3, 4, 5 and 6.", "known_error": "These weren't checked against measurements, and defect levels in a quenched cell's gap can inflate them. In 99 chalcogenide cells the electronic constant was a median 6% above that of a method in VASP, and the static one 9%.", "electronic_dielectric_constant": 6.83, "static_dielectric_constant": 8.64, "mean_born_charges_e": {"Ge": 2.33, "Se": -0.26}}, "run_times": ["r²SCAN+rVV10 relaxation, perturbation theory with a field and Allen–Feldman sums in our DFT code, 5 runs (100 atoms): 1,163 to 1,331 s each on 16 vCPUs (AMD EPYC).", "r²SCAN+rVV10 relaxation, perturbation theory and Allen–Feldman sums in our DFT code (100 atoms): 1,016 s on 16 vCPUs (AMD EPYC)."]}